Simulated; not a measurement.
{"formula": "Sr4GeSe5", "space_group": "I4", "property": "Bader charges", "method": {"name": "r²SCAN+rVV10, with Bader's analysis of the density", "program": "our DFT code", "known_error": "In our tests on over 100 crystals, our DFT code's and VASP's mean charges of an element differed by 0.01 e in the median, and by about 0.3 e at most, in perchlorates, where our DFT code's match a calculation with all the electrons."}, "notes": ["Sites are numbered by element in the order of the structure's list, and are given only where an element's atoms differ by 0.05 e or more.", "A Bader charge is not an oxidation state: in a salt it's usually smaller, and in an alloy it also counts how the atoms share the space.", "Our own script averages the atoms' charges, and gives any maximum of the density on a bond between two like atoms of a non-metal or metalloid to those atoms.", "The remaining notes are on the crystal's structure and ground state.", "The gap in r²SCAN+rVV10 is typically 20 to 30% too narrow, by our tests."], "values": {"mean_charges_e": {"Sr": 1.5, "Ge": 0.75, "Se": -1.35}, "charges_of_unlike_sites_e": {"Se1": -1.2, "Se2": -1.39}, "mean_basin_volumes_Å3": {"Sr": 19.4, "Ge": 21.6, "Se": 38.7}}, "structure": {"cell": {"a": 9.719, "c": 6.2}, "sites": [["Sr", "8c", 0.0997, 0.3, 0], ["Ge", "2a", 0, 0, 0.4629], ["Se", "2a", 0, 0, 0.056], ["Se", "8c", 0.0968, 0.2913, 0.4988]], "relaxed_in": "r²SCAN+rVV10", "starting_structure": "a calculated one from the Alexandria database"}, "ground_state": {"method": "r²SCAN+rVV10", "program": "our DFT code", "energy_above_hull_meV_per_atom": 57, "magnetic_order": "none"}, "run_times": {"this_property": ["Our DFT code, r²SCAN+rVV10 single point with Bader charges (10 atoms, 160 k-points): 47 s on 4 vCPUs (AMD EPYC)."]}}